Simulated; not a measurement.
{"formula": "Cu2AlBS4", "space_group": "I-4", "property": "core-level binding energy in X-ray photoemission", "of": {"line": "Cu 2p3/2"}, "method": {"name": "HSE06 without the valence electrons' spin–orbit coupling, with a core electron taken out of one atom in a supercell of 64 atoms, and the valence electrons relaxed (ΔSCF)", "program": "dft", "known_error": "In our tests without moments, this calculation in HSE06 put 15 measured lines of elements past Ti too low by 0.4 to 2.8 eV, so only differences between one element's crystals should be set against measurements."}, "notes": ["The hole leaves the supercell charged. The DFT code adds 0.30 eV for its periodic images, with the electrons' permittivity of 6.7 to 6.9 that it gives in r²SCAN.", "Counted from the valence band's top, an energy tells as much of that top as of the atom's charge, and a spectrum that is counted from the Fermi level would lie higher.", "The sites of Cu are numbered as the structure lists them, and a value without a site is the mean over its atoms.", "The energies are the calculation's own, with no measured line to set their scale. In the supercell, the DFT code's search for a lower state of the electrons was off. Satellites, vibrations and surfaces are left out.", "The remaining notes are on the crystal's structure and ground state.", "r²SCAN puts Cu's and Ag's filled d levels too high, so such a compound's gap is typically 0.6 to 1.1 eV too narrow, and can close."], "values": {"binding_energy_from_the_valence_band_top_eV": 929.53, "binding_energy_from_the_valence_band_top_by_site_eV": {"Cu1": 929.53, "Cu2": 929.54}, "counted_from": "the valence band's top"}, "structure": {"cell": {"a": 5.122, "c": 9.85}, "sites": [["Cu", "2a", 0, 0, 0], ["Cu", "2c", 0, 0.5, 0.25], ["Al", "2b", 0, 0, 0.5], ["B", "2d", 0, 0.5, 0.75], ["S", "8g", 0.2192, 0.2794, 0.6362]], "relaxed_in": "r²SCAN", "starting_structure": "a calculated one, made by putting other elements into a structure from the Materials Project or the Crystallography Open Database and relaxing it with the learned potential PET-OMat"}, "ground_state": {"method": "r²SCAN", "program": "dft", "energy_above_hull_meV_per_atom": 12, "magnetic_order": "none"}, "notes_on_the_results": {"notes": ["The same calculation in plain r²SCAN gives a mean of 935.56 eV. Part of that difference is the core's own, and alike in all of the element's crystals."]}, "run_times": {"this_property": ["HSE06 single point (8 atoms, 72 k-points): 14 s on 16 vCPUs (AMD EPYC).", "r²SCAN DFPT permittivity and Born charges with their ground state (8 atoms, 128 k-points, further k-points of its own for the field's response): 15 s on 16 vCPUs (AMD EPYC).", "pydefect, image-charge correction: 2 s on 4 vCPUs (AMD EPYC).", "HSE06 ΔSCF core-level binding energy from a ground state and a spin-polarised core-hole run, 2 runs (64 atoms, 9 k-points): 14 to 15 min each on 32 vCPUs (AMD EPYC).", "r²SCAN single point (8 atoms, 72 k-points): 5 s on 4 vCPUs (AMD EPYC).", "r²SCAN ΔSCF core-level binding energy from a ground state and a spin-polarised core-hole run, 2 runs (64 atoms, 9 k-points): 65 to 87 s each on 16 vCPUs (AMD EPYC).", "Together these used 16 vCPU-hours."]}}